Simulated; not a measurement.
{"formula": "TlSrMn2Br8", "space_group": "P-3", "property": "band gap", "method": {"name": "HSE06, without phonons or spin–orbit coupling", "program": "dft", "known_error": "In our tests HSE06 and r²SCAN disagreed on which magnets are half-metals, as on Co₂MnSi and Co₂FeSi, and we have no test of one spin's gap against measurement."}, "notes": ["HSE06 exaggerates a metal's splitting of the spins, and can make a half-metal of one that really has no such gap, or no moments.", "The calculation keeps the crystal's symmetry, so it could miss a gap that needs orbitals or charges to order, or atoms to pair.", "The remaining notes are on the crystal's structure and ground state.", "r²SCAN+U+rVV10 can choose the wrong magnetic order, or give one to a crystal that really has none."], "caution": "The crystal's structure or ground state is in some doubt; see the notes after the results.", "values": {"band_gap_eV": 0.0, "gap_of_one_spin_eV": 5.44, "sizes_of_the_largest_moments_within_atomic_spheres_μB": {"Mn": 4.28}}, "structure": {"cell": {"a": 6.768, "c": 10.149}, "sites": [["Tl", "1a", 0, 0, 0], ["Sr", "1b", 0, 0, 0.5], ["Mn", "2d", "1/3", "2/3", 0.2333], ["Br", "2d", "1/3", "2/3", -0.007], ["Br", "6g", 0.0219, 0.3476, 0.6937]], "relaxed_in": "r²SCAN+U+rVV10 (U = 1.7 eV on Mn)", "starting_structure": "a calculated one from the Alexandria database"}, "ground_state": {"method": "r²SCAN+U+rVV10", "program": "dft", "energy_above_hull_meV_per_atom": 166, "band_gap_eV": 0.0, "band_gap_with_spin_orbit_eV": 0.0, "magnetic_order": "ferromagnetic", "kind_of_order_is_decided_in_this_method": false}, "notes_on_the_results": {"notes": ["It is a half-metal in HSE06: the minority spin has a gap of 5.44 eV, with the Fermi level about 0.8 eV above the gap's lower edge.", "In r²SCAN+U+rVV10 it is a half-metal too.", "The remaining notes are on the crystal's structure and ground state.", "The magnetic order is undecided, since the lowest states are too close to rank with confidence.", "The ground state's Fermi level lies about 0.1 eV below a gap of about 3.9 eV, with 1 hole between them for every 12 atoms.", "The crystal comes out as a metal with its U, which suits insulators: a U favours moments, and an order of charges or orbitals that would open a gap can be missed."]}, "run_times": {"this_property": ["HSE06 single point with band energies (12 atoms, 48 k-points, bands at 7 k-points, spin-polarised): 2.1 min on 16 vCPUs (Intel Xeon).", "HSE06 single point with band energies (12 atoms, 48 k-points, bands at 7 k-points, spin-polarised): 70 s on 32 vCPUs (Intel Xeon).", "PBEsol+U single point, 2 runs (12 atoms, 9 k-points, spin-polarised): 8 s each on 4 vCPUs (Intel Xeon).", "PBEsol+U search for the lowest filling of the orbitals (12 atoms, 9 k-points, spin-polarised, light settings): 9 s on 4 vCPUs (Intel Xeon).", "Together these used 73 vCPU-minutes."]}}